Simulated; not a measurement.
{"formula": "CrV(PO4)2F2", "space_group": "P-1", "property": "magnetocrystalline anisotropy and orbital moments", "method": {"name": "r²SCAN with spin–orbit coupling, in the projected form, by second variation", "program": "dft", "known_error": "On insulators with first-row d³ or high-spin d⁵ ions in our tests, it missed the measured anisotropy by up to 0.35 meV per magnetic atom. On eight of those in the DFT code, second variation missed by up to 0.13 meV, which was half of that crystal's measured value, and gave the wrong sign for one with a tiny anisotropy. r²SCAN has no unique form for spins that can tilt. On 60 random magnets with small cells, in the DFT code but with older PAW data and coarser k-meshes, the spin–orbit part in its multicollinear form, which we trust less, differed from the projected form's by a median of 21%, and had the other sign for 6. In the projected form, second variation came within 10% of self-consistent runs for 56 of the 58 of those that had both."}, "notes": ["These values belong to the calculated collinear order, which may well not be the real one, and another order would have others.", "The anisotropy is for 0 K, and includes the dipolar energy. We haven't tested the orbital moments against measurements.", "The remaining notes are on the crystal's structure and ground state.", "In our tests on oxides, the gap in r²SCAN with a U missed measured ones by 0.5 eV on average, and was about as often too wide as too narrow.", "r²SCAN+U can choose the wrong magnetic order, or give one to a crystal that really has none."], "caution": "Some of these results are doubtful; see the notes after them.", "values": {"anisotropy_constant_MJ_per_m3": 0.029, "anisotropy_energy_meV_per_magnetic_atom": 0.03, "easy_axis": "[1 −0.14 −0.05]", "hard_axis": "[0.53 1 0.77]", "direction_is_clear_of_the_known_error": false, "spin_magnetisation_T": 0.21, "orbital_moments_μB": {"spins along [1 −0.14 −0.05]": {"Cr": -0.028, "V": -0.003}, "spins along [−0.15 1 −0.72]": {"Cr": -0.029, "V": -0.003}}}, "structure": {"cell": {"a": 5.024, "b": 5.155, "c": 7.194, "alpha": 110.24, "beta": 107.73, "gamma": 93.76}, "sites": [["Cr", "1a", 0, 0, 0], ["V", "1h", 0.5, 0.5, 0.5], ["P", "2i", 0.0838, 0.3736, 0.7486], ["O", "2i", 0.1484, 0.1385, 0.8236], ["O", "2i", 0.1646, 0.6648, 0.9207], ["O", "2i", 0.2471, 0.3665, 0.5943], ["O", "2i", 0.2399, 0.6855, 0.3858], ["F", "2i", 0.3539, 0.1865, 0.2428]], "relaxed_in": "r²SCAN+U (U = 1 eV on Cr and 1 eV on V)", "starting_structure": "a calculated one from the Materials Project"}, "ground_state": {"method": "r²SCAN+U", "program": "dft", "energy_above_hull_meV_per_atom": 49, "magnetic_order": "ferromagnetic", "kind_of_order_is_decided_in_this_method": false}, "notes_on_the_results": {"notes": ["Spin–orbit coupling is added to the collinear state by second variation. In r²SCAN the spin moments within atomic spheres are Cr 2.37, V 0.10 μB. This calculation leaves out the U, so its moments and gap differ from the ground state's. Without spin–orbit coupling, and on a rough k-mesh, the gap is about 0.4 eV.", "The easiest direction comes out as [1 −0.14 −0.05]. Spins along [−0.15 1 −0.72] cost 0.0295 meV per magnetic atom more, and along [0.53 1 0.77], the hardest, 0.0588. The barrier between the first two is K = 0.0289 MJ/m³, to within about 0.0003 from the k-points and their smearing. K is less than semilocal functionals usually miss by in an insulator, so which direction is easier isn't settled.", "In meV per magnetic atom, the energy along [−0.15 1 −0.72] less that along [1 −0.14 −0.05] is made of +0.0261 from spin–orbit coupling in second variation and +0.0034 from the dipolar fields between the atoms (without a sample's shape). Half the change in each element's spin–orbit energy is Cr +0.0232, V +0.0012, P +0.0011, O +0.0004, F +0.0002. That splits what two elements cause together equally between them, and would add up to the first part if second order were exact.", "Orbital moments are means over a site's atoms, projected on orthogonalised (Löwdin) atomic orbitals, in second variation, and positive where parallel to the atom's spin.", "The anisotropy field 2|K|/M would be 0.340 T and the hardness 0.89, but no field, magnetic hardness or energy product is given as a value, since K's sign isn't settled.", "The dipolar part is summed over the spin density of the run without spin–orbit coupling. It leaves out each atom's field on itself, taking an atom to be all the points that lie nearest to it. With touching spheres as the atoms, it would be +0.0045 meV per magnetic atom, in place of +0.0034.", "In its projected form, r²SCAN sees the spin density only along the direction that is being tested, so a tilt of the spins away from that direction has no exchange field.", "The finest k-mesh has 768 points, with a smearing of 0.05 eV. The directions are compared by their free energies at that smearing. The PAW data and the cutoff, of 627 eV, are the defaults of the DFT code.", "The remaining notes are on the crystal's structure and ground state.", "The magnetic order is undecided, since the lowest states are too close to rank with confidence.", "The gap depends on the order: in r²SCAN+U and on the same k-points, another state, with opposed spins and no net moment, has a gap that is 0.09 eV wider."]}, "run_times": {"this_property": ["r²SCAN single point (14 atoms, 96 k-points, spin-polarised): 56 s on 4 vCPUs (Intel Xeon).", "NumPy and SciPy, dipolar sum over the spin density: 15 s on 4 vCPUs (Intel Xeon).", "r²SCAN single point with force-theorem magnetic anisotropy, continued from the converged state (14 atoms, 96 k-points, 768-point k-mesh for the non-self-consistent bands, spin-polarised): 12 min on 4 vCPUs (Intel Xeon).", "Together these used 51 vCPU-minutes."]}}